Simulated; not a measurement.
{"formula": "Hf2ON2", "space_group": "P1", "property": "effective masses", "method": {"name": "r²SCAN without spin–orbit coupling or phonons, as the bare bands' conductivity masses, averaged over each edge's carriers at 300 K", "program": "The DFT code and BoltzTraP2 26.3.1", "known_error": "In our tests against HSE06 with spin–orbit coupling, r²SCAN's mean masses were 8% off for the electrons of 12 semiconductors and 13% off for the holes of nine, which were mostly too light."}, "notes": ["A carrier's mass is the harmonic mean over directions.", "The distance to the next band is the least at one k-point, among the states within 0.1 eV of the edge.", "Coordinates of k are in the reciprocal axes of the conventional cell.", "The remaining notes are on the crystal's structure and ground state.", "The gap in r²SCAN is typically 20 to 30% too narrow, by our tests."], "caution": "Some of these results are doubtful; see the notes after them.", "values": {"electron_mass_mₑ": 0.67, "electron_masses_by_direction_mₑ": {"at 19° from b": 0.63, "at 18° from [011]": 0.66, "at 7° from the normal to the bc plane": 0.74}, "electron_density_of_states_mass_mₑ": 0.66, "effective_density_of_conduction_states_at_300_K_per_cm3": 1.4e+19, "conduction_bottom_at": "Γ", "distance_to_the_next_conduction_band_eV": 0.63, "hole_mass_mₑ": 2.4, "hole_masses_by_direction_mₑ": {"at 14° from [011]": 1.3, "at 14° from [110]": 3.2, "at 5° from [101]": 7.4}, "hole_density_of_states_mass_mₑ": 4.5, "effective_density_of_valence_states_at_300_K_per_cm3": 2.4e+20, "valence_top_at": "near k = (0.33, −0.31, 0.27)", "distance_to_the_next_valence_band_eV": 0.08}, "structure": {"cell": {"a": 8.692, "b": 8.697, "c": 8.7, "alpha": 109.37, "beta": 109.34, "gamma": 109.49}, "sites": [["Hf", "1a", 0, 0, 0], ["Hf", "1a", 0.0036, 0.5179, 0.5026], ["Hf", "1a", 0.0266, 0.2865, 0.7394], ["Hf", "1a", 0.2073, 0.7483, 0.9542], ["Hf", "1a", 0.2368, 0.9644, 0.6989], ["Hf", "1a", 0.2468, 0.4747, 0.213], ["Hf", "1a", 0.279, 0.247, 0.5212], ["Hf", "1a", 0.4467, 0.2072, 0.2286], ["Hf", "1a", 0.479, 0.4891, 0.9697], ["Hf", "1a", 0.4891, 0.9888, 0.4798], ["Hf", "1a", 0.5254, 0.7816, 0.7427], ["Hf", "1a", 0.7127, 0.758, 0.4595], ["Hf", "1a", 0.7366, 0.0313, 0.2706], ["Hf", "1a", 0.75, 0.5363, 0.786], ["Hf", "1a", 0.7831, 0.2551, 0.0304], ["Hf", "1a", 0.9613, 0.7106, 0.2399], ["O", "1a", 0.0248, 0.2603, 0.4729], ["O", "1a", 0.515, 0.4667, 0.23], ["O", "1a", 0.5309, 0.0499, 0.7612], ["O", "1a", 0.538, 0.2717, 0.5233], ["O", "1a", 0.7207, 0.2741, 0.2524], ["O", "1a", 0.7272, 0.7713, 0.2166], ["O", "1a", 0.771, 0.7657, 0.7174], ["O", "1a", 0.9739, 0.2244, 0.9381], ["N", "1a", 0.0355, 0.5057, 0.2595], ["N", "1a", 0.2217, 0.2407, 0.2615], ["N", "1a", 0.2239, 0.9655, 0.4418], ["N", "1a", 0.2326, 0.0178, 0.9558], ["N", "1a", 0.2501, 0.2285, 0.7573], ["N", "1a", 0.2671, 0.5458, 0.0071], ["N", "1a", 0.267, 0.7297, 0.7269], ["N", "1a", 0.4518, 0.7269, 0.4587], ["N", "1a", 0.4635, 0.9605, 0.219], ["N", "1a", 0.485, 0.5335, 0.7479], ["N", "1a", 0.7155, 0.449, 0.977], ["N", "1a", 0.7526, 0.9892, 0.0236], ["N", "1a", 0.7698, 0.0327, 0.5356], ["N", "1a", 0.9418, 0.483, 0.71], ["N", "1a", 0.9563, 0.7381, 0.5003], ["N", "1a", 0.9999, 0.7732, 0.0325]], "relaxed_in": "r²SCAN", "starting_structure": "a calculated one from the Materials Project"}, "ground_state": {"method": "r²SCAN", "program": "dft", "energy_above_hull_meV_per_atom": 1, "magnetic_order": "none"}, "notes_on_the_results": {"notes": ["HSE06 puts the valence top at zone-boundary point k = (0.5, −0.5, 0.5), so the holes' masses may differ from these."]}, "run_times": {"this_property": ["r²SCAN single point with band energies, 6 runs (40 atoms, 3×3×3 k-mesh): from 25 s (bands at 1 k-point) to 5.1 min (bands at 320 k-points) on 16 vCPUs (AMD EPYC), summing to 18 min.", "BoltzTraP2, band interpolation and Boltzmann transport (40 atoms, 6 bands, 582 irreducible k-points): 5 s on 4 vCPUs (Intel Xeon).", "Together these used 4.9 vCPU-hours."]}}